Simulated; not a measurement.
{"property": "binding of a point defect to a dislocation", "host": "ZnS", "host_structure": "zinc-blende", "dislocation": "perfect screw dislocation", "burgers_vector": "1/2⟨110⟩, 3.81 Å long", "line": "⟨110⟩", "form": "shuffle set, in the middle of a six-membered ring (rings as seen along the line)", "defect": "interstitial Ag", "series": ["Interstitials at the perfect screw dislocation (shuffle set) in ZnS, by defect", "Interstitial Ag at the dislocations of ZnS, by dislocation"], "definition": "The defect's energy in the perfect crystal less that at its best place found at the core, each over the same cell without it, so that a positive value means attraction. The defect is defined by the atoms added and removed, and may take any shape. The main value has the Fermi level at the middle of each method's own gap, and on each side the charge that HSE06 makes stable there, among those found. The cores' own bands keep their filling.", "cell": "A periodic cell of 576 atoms, 15.2 Å long along the line, has two straight dislocations of opposite sign. Each lies 19 Å from the nearest other, and the cell was strained to cancel its mean stress, except along the line. They were begun undissociated, and the cell is too small for widely split partials. One dislocation takes the defect.", "method": "Plane-wave PAW DFT in our DFT code, at 0 K, with no vibrations or spin–orbit coupling. Every run has a cutoff of 330 eV (the middle of its fade, and below the program's default for many elements) and Gaussian smearing of 0.01 eV. r²SCAN relaxed the structures, at its own lattice. The values in HSE06 and a dielectric-dependent r²SCAN hybrid (18.4% exact exchange, which is 1/ε∞ in r²SCAN) are single points on those. Each supercell's energy follows our DFT code's search for lower electronic states, magnetic ones included. The reference is a perfect supercell of 576 atoms with the same length along the line. Forces are under 0.02 eV/Å, at the k-point (¼, ¼, ¼). Charged cells have Kumagai and Oba's correction, with r²SCAN's static permittivity (a mean of 8.5), and the two cells are aligned by the potential at the atoms farthest from the cores. A charge counts only where our own test finds its carriers bound to the defect, and not spread through the cell or along a core. A carrier that only a hybrid's own relaxation would trap is missed.", "search": "At the core the learned potential PET-MAD made 93 relaxations, from unlike hollows and other places and from random leaps. At each charge of the main search another learned potential relaxed 73 starts. In 256 more in all, the interstitial had changed places with a near atom. DFT relaxed 27 structures: the lowest of those, and at other charges its own lowest. The perfect crystal was searched likewise, with 15 in DFT.", "known_errors": "This kind of calculation missed its small check against measurements. In Si, r²SCAN binds neutral O 44% and neutral B 90% more strongly than measured, and neutral Au 53% more weakly, though measurements average over sites. A weaker check of sites, mostly against images of nitride alloys, passed with 9 of 10: in eight cases in GaN, AlN and diamond (four from one experiment) r²SCAN puts the solute on the observed side of the core, as its size alone would, and in GaN it picks the dislocation that gathers more Al, but not the one that gathers more Mg. Binding energies in other hosts, and the charge levels, are unchecked. In 15 repeats, a cell with 1.8 times the atoms changed r²SCAN's binding by 0.025 eV (3%) on average, and by up to 0.08 eV (20%) for a charged dopant in GaAs. In 5, a longer line changed it by 0.016 eV (1%) on average. In 29 random cases, two searches from different seeds, one twice as wide and neither with exchanges of atoms, gave main values within 0.05 eV in 25. For a vacancy and an interstitial in SiC they differed by 0.6 and 0.7 eV (19 and 66%). In 6 cases the energy at some charge differed by over 0.1 eV, so the other charges and the levels are less sure. On 67 bindings in 14 semiconductors, r²SCAN in VASP differed by 0.024 eV (2%) on average, and at most by 0.18 eV (43%), for Cu in InP. That leaves out five in which VASP ended in another spin state, and those in which it gave no value. In 58 tests of r²SCAN, PBEsol and RPBE on small cells, these settings gave forces within 0.5% of those at 600 eV with the default cores.", "doubts": ["Some of these results are doubtful; see the notes after them."], "charge": {"at_the_core": 1, "in_the_perfect_crystal": 1}, "binding_energy_eV": {"r²SCAN": 1.34, "HSE06": 1.14, "dielectric-dependent r²SCAN hybrid": 1.28}, "agreement": "All find attraction. They span 0.20 eV, or 16% of their mean size.", "by_charge": {"+3": {"r²SCAN at the core": "leaves holes in a band", "r²SCAN in the perfect crystal": "leaves holes in a band"}, "+2": {"r²SCAN at the core": "2 S + 4 Zn at 2.38–2.91 Å, 0.9 μB, but not stable while the clean core is neutral, so the core itself may hold these carriers", "r²SCAN in the perfect crystal": "not calculated"}, "+1": {"r²SCAN at the core": "2 S + 2 Zn at 2.34–2.80 Å, 0.0 μB", "r²SCAN in the perfect crystal": "4 Zn + 6 S at 2.56–2.75 Å, 0.0 μB", "binding_eV": {"r²SCAN": 1.34, "HSE06": 1.14}}, "0": {"r²SCAN at the core": "2 S + 4 Zn at 2.40–2.81 Å, 1.0 μB", "r²SCAN in the perfect crystal": "3 S + 2 Zn at 2.37–2.92 Å, 1.0 μB", "binding_eV": {"r²SCAN": 2.05, "HSE06": 1.85}}, "−1": {"r²SCAN at the core": "2 S + 4 Zn at 2.45–2.75 Å, 0.0 μB", "r²SCAN in the perfect crystal": "3 S + 1 Zn at 2.38–2.52 Å, 0.0 μB", "binding_eV": {"r²SCAN": 2.45, "HSE06": 2.32}}, "−3": {"r²SCAN at the core": "leaves electrons in a band", "r²SCAN in the perfect crystal": "leaves electrons in a band"}}, "charge_levels": {"about": "Transitions between the charges that count, in eV above the perfect crystal's valence edge, so with no shallow, hydrogen-like ones. HSE06 has only the charges that r²SCAN makes stable, or nearly so, in or near its gap, at the core or in the crystal. The core's are given only within the window in which the clean core stays neutral, as judged by the clean array's bands and by opening a bond to trap two carriers. Here it's narrowed by a deeper trap, which separate runs found by relaxing a guest's charged form without the guest.", "r²SCAN": {"crystal's_gap": 2.71, "in_the_perfect_crystal": {"+1/−1": 2.66}, "window": [0.12, 2.52], "at_the_core": {"+1/0": 2.04, "0/−1": 2.17}, "binding_eV_with_the_Fermi_level_at_the_window's_ends": [1.34, 2.17]}, "HSE06": {"crystal's_gap": 3.38, "in_the_perfect_crystal": {"+1/−1": 3.23}, "window": [0.43, 3.19], "at_the_core": {"+1/0": 2.59, "0/−1": 2.69}, "binding_eV_with_the_Fermi_level_at_the_window's_ends": [1.14, 2.24]}}, "by_place": {"about": "r²SCAN's binding at each unlike place that it relaxed, with the charge +1 there and in the perfect crystal.", "columns": ["x from the core's middle (Å)", "y", "the clean site's volume (% over the crystal's)", "nearest atoms", "binding (eV)"], "rows": [[1.5, 1.3, 0.6, "2 S + 2 Zn at 2.34–2.80 Å", 1.34], [-0.5, 0.4, 0.7, "4 S + 2 Zn at 2.46–2.84 Å", 1.17], [1.4, 1.1, 0.6, "2 S + 2 Zn at 2.33–2.71 Å", 1.1], [-0.3, 3.0, 0.7, "4 S + 3 Zn at 2.54–2.92 Å", 0.92]]}, "structures_in_r²SCAN": {"about": "Of the main states. Atoms are given in Å from the guest, with z along the line, and at the core y normal to {111}. The crystal's nearest neighbours are 2.33 Å apart. An interstitial's clean site is the six nearest atoms of the clean cell. A Löwdin charge depends on its basis, and suits only a comparison of the two places.", "clean_core": {"period_ang": 3.81, "in_7.62_ang_of_line": {"rings_of_3_4_5_or_7_atoms": {}, "atoms_without_their_four_usual_neighbours": {}}, "shortest_and_longest_bonds_ang": {"Zn–S": [2.28, 2.53]}, "least_and_greatest_bond_angle_deg": [91, 132]}, "at_the_core": {"ang_from_the_core's_middle": 2.0, "clean_site's_Voronoi_volume_percent_over_the_crystal's": 0.6, "electron's_potential_energy_at_the_clean_site_over_the_far_atoms'_eV": -0.03, "nearest_atoms": "2 S + 2 Zn at 2.34–2.80 Å", "host_atoms_that_moved_over_0.3_bonds": 6, "Lowdin_charge_e": 0.41, "moment_added_to_the_cell_muB": 0.0, "charge_correction_eV": 0.08, "atoms": ["Ag 0.00 0.00 0.00", "S 0.15 -0.01 -2.34", "S -0.01 -0.11 2.36", "Zn -1.71 1.23 1.76", "Zn -0.04 -2.40 1.44", "Zn 2.26 0.90 -1.73", "Zn -1.70 1.20 -2.20", "S 3.19 0.07 0.24", "Zn 2.13 0.86 2.26", "S 1.08 -3.03 -0.53", "Zn 0.00 -2.33 -2.58", "S -2.24 -2.94 0.74", "S -1.40 3.40 1.27", "S 1.98 3.17 -1.13", "Zn 3.28 -2.26 -0.18", "S -3.64 0.16 -1.82", "Zn 0.89 3.99 0.85", "S -3.67 0.17 1.99"]}, "in_the_perfect_crystal": {"nearest_atoms": "4 Zn + 6 S at 2.56–2.75 Å", "host_atoms_that_moved_over_0.3_bonds": 0, "Lowdin_charge_e": 0.56, "moment_added_to_the_cell_muB": 0.0, "charge_correction_eV": 0.08, "atoms": ["Ag 0.00 0.00 0.00", "Zn -2.41 -0.86 0.00", "Zn 1.22 -0.86 2.09", "Zn 0.01 2.57 0.00", "Zn 1.22 -0.86 -2.09", "S -2.23 1.58 0.00", "S 1.13 1.58 -1.94", "S -1.11 -1.59 -1.94", "S -1.11 -1.59 1.94", "S 1.13 1.58 1.93", "S 2.25 -1.59 0.00"]}}, "notes_on_the_results": {"doubts": ["Atoms over two bonds from the defect moved by up to 0.8 Å, so the core has shifted or been rebuilt, and the value holds for one defect in each 15 Å of line."]}, "run_times": ["r²SCAN relaxation of the host alone in the dipole's cell, with a search for lower electronic states, in our DFT code (576 atoms): 40 s on one H100.", "a search of a defect's sites and shapes, with the learned potential PET-MAD, 2 runs (576 atoms): 311 to 540 s each on 16 vCPUs (AMD EPYC).", "r²SCAN relaxation of the defect in the dipole's cell, with a search for lower electronic states, in our DFT code, 27 runs (577 atoms): 47 to 308 s each on one H100.", "relaxations with a learned potential, and not DFT, 17 runs (577 atoms): 8 to 30 s each on one shared H100.", "r²SCAN relaxation of the host after the guest has left, in the dipole's cell, with a search for lower electronic states, in our DFT code, 8 runs (576 atoms): 42 to 49 s each on one H100.", "HSE06 single point of the defect in the dipole's cell, with a search for lower electronic states, in our DFT code, 4 runs (577 atoms): 97 to 112 s each on one H100.", "HSE06 single point of the host alone in the dipole's cell, with a search for lower electronic states, in our DFT code (576 atoms): 89 s on one H100.", "r²SCAN relaxation of carriers that the clean core traps, in the dipole's cell, with a search for lower electronic states, in our DFT code, 2 runs (576 atoms): 45 to 57 s each on one H100.", "dielectric-dependent r²SCAN hybrid single point of the defect in the dipole's cell, with a search for lower electronic states, in our DFT code (577 atoms): 139 s on one H100.", "dielectric-dependent r²SCAN hybrid single point of the host alone in the dipole's cell, with a search for lower electronic states, in our DFT code (576 atoms): 123 s on one H100.", "r²SCAN relaxation of the host alone in the perfect supercell, with a search for lower electronic states, in our DFT code (576 atoms): 36 s on one H100.", "r²SCAN relaxation of the defect in the perfect supercell, with a search for lower electronic states, in our DFT code, 15 runs (577 atoms): 52 to 105 s each on one H100.", "HSE06 single point of the defect in the perfect supercell, with a search for lower electronic states, in our DFT code, 3 runs (577 atoms): 94 to 104 s each on one H100.", "HSE06 single point of the host alone in the perfect supercell, with a search for lower electronic states, in our DFT code (576 atoms): 92 s on one H100.", "dielectric-dependent r²SCAN hybrid single point of the defect in the perfect supercell, with a search for lower electronic states, in our DFT code (577 atoms): 140 s on one H100.", "dielectric-dependent r²SCAN hybrid single point of the host alone in the perfect supercell, with a search for lower electronic states, in our DFT code (576 atoms): 130 s on one H100."]}